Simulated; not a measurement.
{"formula": "Cu4Zn3Al2", "space_group": "P-3m1", "property": "relaxed structure and formation energy", "method": {"name": "r²SCAN", "program": "dft", "known_error": "On alloys and other crystals with few anions or none in our tests, it missed measured formation enthalpies by 0.05 eV per atom and volumes by 1.5% on average. Its competing phases and elements may have used any of our builds. Put on one zero, their energies agreed within 0.13 meV per atom in nine of ten, but about one magnetic run in fifty ended in another state."}, "notes": ["A learned potential took the relaxation's first steps, and DFT finished it. No distortion of lower symmetry was looked for, except any that an order of spins or orbitals brings, so the crystal may be unstable against one.", "The hull is built from a list of measured and predicted phases of these elements, in the same method. Most of those were relaxed by a learned potential and then loosely by DFT, which in a few left the potential's cell as it was.", "In our tests the cohesive energies of 22 transition metals missed by 0.4 eV per atom on average, and a compound carries its elements' errors in proportion.", "The states at the Fermi level are averaged over about 0.1 eV.", "A label such as Cu1 counts that element's sites, in the structure's order.", "The formation energy is relative to fcc Cu, hcp Zn and fcc Al.", "Our list of phases has no other structure of this formula, so none was compared."], "values": {"formation_energy_eV_per_atom": -0.141, "energy_above_hull_meV_per_atom": 36, "cohesive_energy_eV_per_atom": 3.16, "band_gap_eV": 0.0, "states_at_fermi_level_per_eV_per_atom": 0.15, "unenhanced_sommerfeld_coefficient_mJ_per_K2_per_mol_of_atoms": 0.36, "density_g_per_cm3": 7.28, "volume_Å3_per_atom": 12.78, "magnetic_order": "none", "dimensions_of_bonding": 3, "is_polar": false, "nearest_neighbours_Å": {"Cu–Zn": 2.5, "Cu–Al": 2.53}, "neighbours": {"Cu1": "7 Zn (3 at 2.52, 1 at 2.57 and 3 at 2.99 Å), 3 Al at 2.56 Å and 4 Cu (1 at 2.58 and 3 at 2.95 Å)", "Cu2": "4 Zn (1 at 2.50 and 3 at 2.54 Å), 4 Al at 2.53 Å and 6 Cu (3 at 2.94 and 3 at 2.95 Å)", "Zn1": "8 Cu (6 at 2.54 and 2 at 2.57 Å) and 6 Al at 2.92 Å", "Zn2": "7 Cu (1 at 2.50, 3 at 2.52 and 3 at 2.99 Å), 3 Zn at 2.60 Å and 4 Al (1 at 2.68 and 3 at 2.93 Å)", "Al": "7 Cu (4 at 2.53 and 3 at 2.56 Å) and 7 Zn (1 at 2.68, 3 at 2.92 and 3 at 2.93 Å)"}, "lowest_mixture_of_other_formulas": [{"formula": "Cu5Zn8", "space_group": "I-43m", "share_of_atoms": 0.542, "formation_energy_eV_per_atom": -0.126, "structure_is_from": "the Materials Project"}, {"formula": "CuAl", "space_group": "C2/m", "share_of_atoms": 0.422, "formation_energy_eV_per_atom": -0.238, "structure_is_from": "the Materials Project"}, {"formula": "Cu9Al4", "space_group": "P-43m", "share_of_atoms": 0.036, "formation_energy_eV_per_atom": -0.23, "structure_is_from": "the Materials Project"}], "energy_above_that_mixture_meV_per_atom": 36}, "structure": {"cell": {"a": 4.149, "c": 7.718}, "sites": [["Cu", "2c", 0, 0, 0.3331], ["Cu", "2d", "1/3", "2/3", 0.1109], ["Zn", "1a", 0, 0, 0], ["Zn", "2d", "1/3", "2/3", 0.4352], ["Al", "2d", "1/3", "2/3", 0.7827]], "relaxed_in": "r²SCAN", "before_relaxation": {"source": "a calculated one from the Alexandria database", "space_group": "P-3m1", "cell": {"a": 4.206, "c": 7.801}, "sites": [["Cu", "2c", 0, 0, 0.3329], ["Cu", "2d", "1/3", "2/3", 0.1114], ["Zn", "1a", 0, 0, 0], ["Zn", "2d", "1/3", "2/3", 0.4356], ["Al", "2d", "1/3", "2/3", 0.7837]]}}, "notes_on_the_results": {"notes": ["No lower state came from starting with parallel spins."]}, "run_times": {"relaxation_and_ground_state": ["The learned potential PET-MAD, first guess at the structure, which DFT may not use (9 atoms): 11 s on 4 vCPUs (AMD EPYC).", "r²SCAN single point, 5 runs (9 atoms): from 9 s (108 k-points, spin-polarised) to 16 s (972 k-points) on 4 vCPUs (AMD EPYC), summing to 58 s.", "r²SCAN relaxation (9 atoms, 405 k-points, 5 steps): 8 s on 16 vCPUs (AMD EPYC).", "r²SCAN single point with band energies (9 atoms, 450 k-points, bands at 238 k-points): 10 s on 16 vCPUs (AMD EPYC).", "Together these used 9.4 vCPU-minutes."]}}